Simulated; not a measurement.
{"formula": "YZnAsO", "space_group": "P4/nmm", "property": "point defect", "of": {"defect": "Y on Zn's site"}, "method": {"name": "HSE06 supercell at one k-point, with the atoms held where r²SCAN left them after a search in PBEsol, and corrected for its size", "program": "VASP 6.6.1, with our DFT code for the band gap and the permittivities, and pydefect 0.10.1 for the correction", "known_error": "This sort of defect wasn't checked systematically, but donors' levels deeper than 0.1 eV were 0.3 eV from measured ones on average, and anion vacancies' 0.5 eV."}, "notes": ["Charges from +1 to −3 were calculated, in a supercell of 64 atoms whose images lie 11.1 Å apart. There, at one mean-value k-point, away from Γ, VASP relaxed 22 defect structures with PBEsol, and then, with r²SCAN, the best at each charge that the defect held. A relaxation stops, often at its first step in the second functional, once it is predicted to gain under 4 meV more in the first or 8 meV in the second, and that gain is counted. One that runs out of steps may have up to 50 meV left. The size correction (after Kumagai and Oba) uses a static permittivity of 18 to 29 by axis.", "The remaining notes are on the crystal's structure and ground state.", "The gap in r²SCAN is typically 20 to 30% too narrow, by our tests."], "caution": "Some of these results are doubtful; see the notes after them.", "values": {"host_band_gap_eV": 1.79, "stable_charges": [1, -1, -2, -3], "transition_levels": [{"charges": "+1/-1", "above_valence_band_eV": 1.23, "below_conduction_band_eV": 0.57}, {"charges": "-1/-2", "above_valence_band_eV": 1.67, "below_conduction_band_eV": 0.12}, {"charges": "-2/-3", "above_valence_band_eV": 1.72, "below_conduction_band_eV": 0.08}]}, "structure": {"origin_choice": 2, "cell": {"a": 3.938, "c": 8.88}, "sites": [["Y", "2c", 0.25, 0.25, 0.3783], ["Zn", "2a", 0.75, 0.25, 0], ["As", "2c", 0.25, 0.25, 0.8197], ["O", "2b", 0.75, 0.25, 0.5]], "relaxed_in": "r²SCAN", "starting_structure": "a calculated one from the Materials Project"}, "ground_state": {"method": "r²SCAN", "program": "our DFT code", "energy_above_hull_meV_per_atom": 0, "magnetic_order": "none"}, "notes_on_the_results": {"notes": ["VASP then ran HSE06 on five of the defect's structures and on the perfect cell, with the atoms held. Those are the states that were stable in r²SCAN or might become so, and the hybrid hasn't tested any other charge. The valence-band top is the perfect cell's highest level, moved by r²SCAN's step from its k-point to the true top, and the gap of 1.8 eV is HSE06's by our DFT code.", "As the Fermi level rises through the gap, the defect's charge goes from +1 to −1, then −2, then −3. (+1/−1) lies 1.23 eV above the valence-band top and 0.57 eV below the conduction-band bottom. It takes more than one electron at once (negative U), and there the charge 0 lies 0.15 eV higher. (−1/−2) lies 1.67 eV above the valence-band top and 0.12 eV below the conduction-band bottom. (−2/−3) lies 1.72 eV above the valence-band top and 0.08 eV below the conduction-band bottom.", "Counting from the valence-band top, the study from r²SCAN's energies, in the same gap, has (+1/−1) at 1.18 eV; (−1/−2) at 1.60 eV; (−2/−3) at 1.66 eV.", "At a charge of +1, it has 4 As at 2.65 to 2.68 Å and 4 Zn at 2.93 Å, where Zn had 4 As at 2.54 Å and 4 Zn at 2.78 Å. At a charge of −1, it has 4 As at 2.66 to 2.79 Å and 5 Zn at 2.79 to 3.11 Å, where Zn had 4 As at 2.54 Å and 4 Zn at 2.78 Å, and lies 0.3 Å off the site, and 2 Zn atoms have moved 0.7 to 0.8 Å off their sites. At a charge of −2, with one unpaired electron and 36% of the atoms' spin on one Y, it has 4 As at 2.69 to 2.86 Å and 5 Zn at 2.81 to 3.03 Å, where Zn had 4 As at 2.54 Å and 4 Zn at 2.78 Å, and lies 0.3 Å off the site, and 2 Zn atoms have moved 0.8 to 1.0 Å off their sites. At a charge of −3, it has 4 As at 2.68 to 2.85 Å and 5 Zn at 2.84 to 3.02 Å, where Zn had 4 As at 2.54 Å and 4 Zn at 2.78 Å, and lies 0.3 Å off the site, and one Zn atom has moved 0.8 Å towards the defect's site.", "That near the conduction-band bottom, and at so high a charge, (−1/−2) and (−2/−3) may not lie in the gap at all, given the error of the correction for the cell's size.", "This Y has its usual valence at a charge of +1, so at −1, −2 and −3 the last electrons may be trapped on the host's atoms beside it. Only the nearest neighbours are listed, so longer bonds may be left out.", "The charge −2 is stable by only 0.03 eV, which is within this method's error, so it may not be stable at all."]}, "run_times": {"this_property": ["Our DFT code, r²SCAN single point (8 atoms, 64 k-points): 6 s on 4 vCPUs (AMD EPYC).", "Our DFT code, HSE06 single point with band energies (8 atoms, 64 k-points, bands at 1 k-point): 26 s on 16 vCPUs (AMD EPYC).", "Our DFT code, r²SCAN single point with band energies (8 atoms, 128 k-points, bands at 4 k-points): 5 s on 4 vCPUs (AMD EPYC).", "Our DFT code, r²SCAN DFPT Γ-point phonons, permittivity and Born charges with their ground state (8 atoms, 100 k-points, 500-point k-mesh for the density and further k-points of its own for the field's response): 59 s on 16 vCPUs (AMD EPYC).", "pydefect, finite-size charge corrections, 29 runs: 2 to 4 s each on 4 vCPUs (Intel Xeon), summing to 69 s.", "Its runs, timed or not, include those on the perfect crystal, and the semilocal search for the defect's structures."]}}